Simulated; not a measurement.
{"material": "Cu(111) on ReB₂(11−20) (rhenium diboride structure)", "family": "metal films on borides", "design": {"metal": "Cu(111)", "substrate": "ReB2(11-20)"}, "interface": "Cu(111) on ReB₂(11−20) (rhenium diboride structure)", "metal_structure": "fcc", "model": "A clean film on a clean face, at 0 K. It is strained to a common cell with at least six of its atoms to a layer, and never to a smaller one or a multiple of that, even where the two lattices match, so it usually meets the face at many different sites. The work of adhesion is the work to part them, or twice the metal's surface energy if that is less. The contact angle follows from it by the Young–Dupré equation.", "method": "r²SCAN+rVV10 with PAW at 450 eV, in the DFT code. The learned potential PET-MAD searched for the face's reconstruction and the film's placing, and DFT relaxed the lowest that it found, with the ceramic's lower half held and the film's outer layers rigid. There is no dipole correction. Each material's crystal and surface energy, and an insulator's band edges, were calculated once beforehand, and aren't among this design's timed runs.", "check_against_measurements": {"summary": "The work of adhesion was compared with published wetting, mostly read at second hand (Samsonov 1973, Passerone 2006 and 2007, and others). Nearly all is of liquid drops, whose works were divided by 0.78, the median ratio of the liquids' measured tensions to the calculated surface energies. On 18 pairs, changes were 1.21 J/m² off, against 1.36 for predicting none. All 18 were calculated to wet fully, though 13 were measured at over 90°, perhaps on oxidised faces. Each value is then twice the metal's surface energy, whatever the substrate. With one disputed pair, Cu on TiB₂, the method is no better than predicting no change. The height is unchecked. Those pairs are all on TiB₂, ZrB₂ and HfB₂, so the other borides are unchecked, as are films of Sb, Bi and compounds.", "properties": {"work of adhesion": {"bar": "missed, with an error in a change of 1.21 J/m² where at most 0.45 was allowed, and 55% of signs right where 80% were needed", "least_change_taken_as_resolved": "1.3 J/m²"}}}, "work_of_adhesion_J_per_m2": 3.71, "work_to_part_J_per_m2": 4.03, "work_to_part_before_sides_relax_J_per_m2": 4.59, "work_to_part_by_PET_MAD_J_per_m2": 3.29, "given_back_as_sides_relax_J_per_m2": {"film": 0.44, "ceramic": 0.12}, "contact_angle_degrees": 0, "metal_surface_energy_J_per_m2": 1.85, "ceramic_surface_energy_mean_of_both_faces_J_per_m2": 4.25, "first_layer_above_highest_ceramic_atom_angstrom": 1.87, "first_layer_to_nearest_ceramic_atom": {"Cu–Re": {"least_angstrom": 2.41, "mean_angstrom": 2.68, "film_atoms": 14, "film_atoms_near_the_least": 10, "near_means_within_angstrom": 0.35}, "Cu–B": {"least_angstrom": 2.08, "mean_angstrom": 2.38, "film_atoms": 14, "film_atoms_near_the_least": 9, "near_means_within_angstrom": 0.35}}, "in_the_top_angstrom_of_a_cell_of_the_bare_face": "4 B and 2 Re", "area_angstrom2": 74.8, "film_principal_strains": [0.0299, -0.0546], "angle_as_laid_between_film_shortest_in_plane_bond_and_face_shortest_repeat_degrees": 0.0, "k_mesh": [5, 2, 1], "crystals": ["ReB₂ is indexed in P63/mmc, with a = 2.897 Å, c = 7.457 Å, as DFT relaxed it. It started from the Crystallography Open Database's entry 2310090, which PET-MAD relaxed first."], "structure_relaxed_by_PET_MAD": {"cell_angstrom": [[5.018, 0.0, 0.0], [0.0, 14.914, 0.0], [0.0, 0.0, 26.401]], "elements": ["Re", "Re", "B", "B", "B", "B", "Re", "Re", "B", "B", "B", "B", "Re", "Re", "B", "B", "B", "B", "Re", "Re", "B", "B", "B", "B", "Re", "Re", "Re", "Re", "B", "B", "B", "B", "B", "B", "B", "B", "Re", "Re", "Re", "Re", "B", "B", "B", "B", "B", "B", "B", "B", "Re", "Re", "Re", "Re", "B", "B", "B", "B", "B", "B", "B", "B", "Re", "Re", "B", "B", "B", "B", "Re", "Re", "B", "B", "B", "B", "Cu", "Cu", "Cu", "Cu", "Cu", "Cu", "Cu", "Cu", "Cu", "Cu", "Cu", "Cu", "Cu", "Cu", "Cu", "Cu", "Cu", "Cu", "Cu", "Cu", "Cu", "Cu", "Cu", "Cu", "Cu", "Cu", "Cu", "Cu", "Cu", "Cu", "Cu", "Cu", "Cu", "Cu", "Cu", "Cu", "Cu", "Cu", "Cu", "Cu", "Cu", "Cu", "Cu", "Cu", "Cu", "Cu", "Cu", "Cu", "Cu", "Cu", "Cu", "Cu", "Cu", "Cu", "Cu", "Cu"], "positions_angstrom": [[0.723, 1.864, 5.593], [0.723, 9.321, 5.593], [0.785, 4.031, 5.5], [0.785, 11.488, 5.5], [0.784, 7.153, 5.502], [0.784, 14.61, 5.502], [4.294, 5.593, 5.593], [4.294, 13.05, 5.593], [4.233, 3.425, 5.503], [4.233, 10.882, 5.503], [4.232, 0.302, 5.501], [4.232, 7.759, 5.501], [3.34, 1.864, 6.836], [3.34, 9.321, 6.836], [3.321, 4.088, 6.856], [3.321, 11.545, 6.856], [3.321, 7.097, 6.856], [3.321, 14.554, 6.856], [1.677, 5.592, 6.836], [1.677, 13.049, 6.836], [1.696, 3.369, 6.855], [1.696, 10.826, 6.855], [1.696, 0.36, 6.855], [1.696, 7.816, 6.855], [4.182, 5.593, 8.323], [4.182, 13.05, 8.323], [0.836, 1.864, 8.323], [0.836, 9.321, 8.323], [4.182, 3.37, 8.323], [4.182, 10.827, 8.323], [0.836, 4.087, 8.323], [0.836, 11.544, 8.323], [0.836, 7.098, 8.323], [0.836, 14.555, 8.323], [4.182, 0.358, 8.323], [4.182, 7.815, 8.323], [1.675, 5.59, 9.758], [1.682, 13.047, 9.75], [3.345, 1.866, 9.759], [3.336, 9.322, 9.754], [1.671, 3.373, 9.776], [1.67, 10.829, 9.766], [3.347, 4.085, 9.776], [3.346, 11.541, 9.769], [3.34, 7.1, 9.762], [3.346, 14.562, 9.765], [1.676, 0.359, 9.76], [1.67, 7.81, 9.765], [4.175, 5.591, 11.228], [4.192, 13.056, 11.228], [0.846, 1.863, 11.226], [0.83, 9.31, 11.227], [4.181, 3.375, 11.246], [4.188, 10.839, 11.227], [0.837, 4.08, 11.245], [0.825, 11.532, 11.222], [0.828, 7.095, 11.218], [0.841, 14.563, 11.204], [4.189, 0.363, 11.214], [4.176, 7.808, 11.21], [3.33, 1.854, 12.611], [3.289, 9.333, 12.558], [3.332, 4.102, 12.66], [3.321, 11.525, 12.629], [3.312, 7.131, 12.624], [3.311, 14.554, 12.617], [1.696, 5.596, 12.603], [1.733, 13.033, 12.549], [1.687, 3.354, 12.666], [1.707, 10.844, 12.597], [1.702, 0.326, 12.615], [1.699, 7.812, 12.626], [3.798, 16.489, 14.995], [6.028, 16.641, 13.96], [5.052, 18.664, 14.642], [4.039, 20.669, 13.969], [7.54, 18.651, 14.609], [6.337, 20.84, 14.976], [5.276, 22.921, 14.185], [4.295, 25.1, 14.728], [7.838, 22.772, 14.691], [6.777, 25.018, 14.642], [5.75, 27.196, 14.757], [4.816, 14.419, 14.084], [8.288, 27.271, 14.638], [7.284, 14.581, 14.664], [3.239, 15.174, 16.874], [5.712, 15.242, 16.505], [4.742, 17.401, 16.887], [3.639, 19.503, 16.64], [7.196, 17.305, 16.684], [6.153, 19.433, 16.837], [5.0, 21.61, 16.756], [3.948, 23.73, 16.731], [7.573, 21.609, 16.859], [6.441, 23.69, 16.673], [5.43, 25.85, 16.788], [4.369, 28.01, 16.712], [7.923, 25.882, 16.762], [6.872, 28.041, 16.76], [3.049, 13.796, 18.845], [5.558, 13.796, 18.845], [4.483, 15.926, 18.845], [3.408, 18.057, 18.845], [6.992, 15.926, 18.845], [5.917, 18.057, 18.845], [4.842, 20.188, 18.845], [3.766, 22.318, 18.845], [7.351, 20.188, 18.845], [6.275, 22.318, 18.845], [5.2, 24.449, 18.845], [4.125, 26.579, 18.845], [7.709, 24.449, 18.845], [6.634, 26.579, 18.845], [3.288, 16.637, 20.901], [5.797, 16.637, 20.901], [4.722, 18.767, 20.901], [3.647, 20.898, 20.901], [7.231, 18.767, 20.901], [6.156, 20.898, 20.901], [5.08, 23.028, 20.901], [4.005, 25.159, 20.901], [7.59, 23.028, 20.901], [6.514, 25.159, 20.901], [5.439, 27.289, 20.901], [4.364, 14.506, 20.901], [7.948, 27.289, 20.901], [6.873, 14.506, 20.901]]}, "structure_relaxed_by_DFT": {"cell_angstrom": [[5.018, 0.0, 0.0], [0.0, 14.914, 0.0], [0.0, 0.0, 26.401]], "elements": ["Re", "Re", "B", "B", "B", "B", "Re", "Re", "B", "B", "B", "B", "Re", "Re", "B", "B", "B", "B", "Re", "Re", "B", "B", "B", "B", "Re", "Re", "Re", "Re", "B", "B", "B", "B", "B", "B", "B", "B", "Re", "Re", "Re", "Re", "B", "B", "B", "B", "B", "B", "B", "B", "Re", "Re", "Re", "Re", "B", "B", "B", "B", "B", "B", "B", "B", "Re", "Re", "B", "B", "B", "B", "Re", "Re", "B", "B", "B", "B", "Cu", "Cu", "Cu", "Cu", "Cu", "Cu", "Cu", "Cu", "Cu", "Cu", "Cu", "Cu", "Cu", "Cu", "Cu", "Cu", "Cu", "Cu", "Cu", "Cu", "Cu", "Cu", "Cu", "Cu", "Cu", "Cu", "Cu", "Cu", "Cu", "Cu", "Cu", "Cu", "Cu", "Cu", "Cu", "Cu", "Cu", "Cu", "Cu", "Cu", "Cu", "Cu", "Cu", "Cu", "Cu", "Cu", "Cu", "Cu", "Cu", "Cu", "Cu", "Cu", "Cu", "Cu", "Cu", "Cu"], "positions_angstrom": [[0.723, 1.864, 5.593], [0.723, 9.321, 5.593], [0.785, 4.031, 5.5], [0.785, 11.488, 5.5], [0.784, 7.153, 5.502], [0.784, 14.61, 5.502], [4.294, 5.593, 5.593], [4.294, 13.05, 5.593], [4.233, 3.425, 5.503], [4.233, 10.882, 5.503], [4.232, 0.302, 5.501], [4.232, 7.759, 5.501], [3.34, 1.864, 6.836], [3.34, 9.321, 6.836], [3.321, 4.088, 6.856], [3.321, 11.545, 6.856], [3.321, 7.097, 6.856], [3.321, 14.554, 6.856], [1.677, 5.592, 6.836], [1.677, 13.049, 6.836], [1.696, 3.369, 6.855], [1.696, 10.826, 6.855], [1.696, 0.36, 6.855], [1.696, 7.816, 6.855], [4.182, 5.593, 8.323], [4.182, 13.05, 8.323], [0.836, 1.864, 8.323], [0.836, 9.321, 8.323], [4.182, 3.37, 8.323], [4.182, 10.827, 8.323], [0.836, 4.087, 8.323], [0.836, 11.544, 8.323], [0.836, 7.098, 8.323], [0.836, 14.555, 8.323], [4.182, 0.358, 8.323], [4.182, 7.815, 8.323], [1.671, 5.591, 9.758], [1.679, 13.049, 9.75], [3.347, 1.867, 9.759], [3.338, 9.322, 9.752], [1.673, 3.372, 9.769], [1.672, 10.827, 9.763], [3.346, 4.086, 9.77], [3.345, 11.543, 9.765], [3.338, 7.099, 9.76], [3.346, 14.559, 9.761], [1.679, 0.358, 9.759], [1.671, 7.812, 9.763], [4.187, 5.593, 11.23], [4.202, 13.054, 11.219], [0.832, 1.864, 11.227], [0.812, 9.316, 11.218], [4.19, 3.37, 11.233], [4.194, 10.827, 11.221], [0.831, 4.086, 11.231], [0.819, 11.545, 11.217], [0.814, 7.089, 11.205], [0.836, 14.552, 11.201], [4.201, 0.369, 11.202], [4.178, 7.82, 11.206], [3.332, 1.862, 12.591], [3.284, 9.332, 12.565], [3.341, 4.098, 12.655], [3.326, 11.513, 12.628], [3.306, 7.133, 12.615], [3.309, 14.566, 12.598], [1.689, 5.591, 12.585], [1.727, 13.042, 12.561], [1.682, 3.36, 12.659], [1.696, 10.859, 12.603], [1.699, 0.332, 12.613], [1.693, 7.801, 12.61], [3.776, 16.49, 14.956], [6.088, 16.608, 14.073], [5.042, 18.679, 14.472], [3.982, 20.733, 14.074], [7.533, 18.659, 14.598], [6.355, 20.869, 14.938], [5.278, 22.944, 14.168], [4.302, 25.132, 14.699], [7.833, 22.82, 14.678], [6.768, 25.038, 14.61], [5.753, 27.192, 14.743], [4.801, 14.422, 14.084], [8.3, 27.278, 14.606], [7.284, 14.551, 14.655], [3.245, 15.17, 16.831], [5.712, 15.239, 16.512], [4.751, 17.412, 16.813], [3.633, 19.506, 16.596], [7.198, 17.3, 16.656], [6.135, 19.43, 16.766], [4.997, 21.61, 16.709], [3.956, 23.733, 16.693], [7.578, 21.607, 16.819], [6.442, 23.69, 16.639], [5.423, 25.846, 16.756], [4.365, 28.001, 16.682], [7.912, 25.877, 16.718], [6.874, 28.033, 16.728], [3.054, 13.791, 18.786], [5.564, 13.791, 18.786], [4.488, 15.922, 18.786], [3.413, 18.052, 18.786], [6.997, 15.922, 18.786], [5.922, 18.052, 18.786], [4.847, 20.183, 18.786], [3.771, 22.313, 18.786], [7.356, 20.183, 18.786], [6.28, 22.313, 18.786], [5.205, 24.444, 18.786], [4.13, 26.574, 18.786], [7.714, 24.444, 18.786], [6.639, 26.574, 18.786], [3.293, 16.632, 20.842], [5.802, 16.632, 20.842], [4.727, 18.762, 20.842], [3.652, 20.893, 20.842], [7.236, 18.762, 20.842], [6.161, 20.893, 20.842], [5.086, 23.023, 20.842], [4.01, 25.154, 20.842], [7.595, 23.023, 20.842], [6.519, 25.154, 20.842], [5.444, 27.284, 20.842], [4.369, 14.501, 20.842], [7.953, 27.284, 20.842], [6.878, 14.501, 20.842]]}, "work_of_adhesion_is_capped": "The calculated work to part is larger than the metal's own work of cohesion, so the work of adhesion is the latter. The work to part is the interface's, and a margin of under about 0.1 J/m² doesn't settle which would break first.", "run_times": ["search of a film's placings with PET-MAD (128 atoms): 101 s on 16 vCPUs (AMD EPYC).", "r²SCAN+rVV10 relaxation of a slab, 5 runs (56 to 128 atoms): 55 to 746 s each on 16 vCPUs (AMD EPYC)."]}